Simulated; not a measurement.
{"formula": "CaCrP4O12", "space_group": "C2/c", "property": "band gap and magnetic moments under pressure", "method": {"name": "r²SCAN+U (U = 1 eV on Cr), from cells of slightly less and more volume with the shape and atoms relaxed, at 0 K", "program": "dft", "known_error": "In our tests of r²SCAN on nine mostly stiff crystals without moments, the gap's dE/d ln V was on average 1.0 eV from the measured one and its dE/dP 7 meV per GPa, though a soft crystal's error per GPa can be many times that, and those tests say nothing of a magnet's slopes."}, "notes": ["The remaining notes are on the crystal's structure and ground state.", "In our tests on oxides, the gap in r²SCAN with a U missed measured ones by 0.5 eV on average, and was about as often too wide as too narrow.", "r²SCAN+U can choose the wrong magnetic order, or give one to a crystal that really has none."], "caution": "The crystal's structure or ground state is in some doubt; see the notes after the results.", "values": {"gap_slope_with_pressure_meV_per_GPa": null, "gap_slope_with_log_volume_eV": null, "least_direct_gap_slope_with_log_volume_eV": null, "log_moment_slope_with_log_volume": null, "hydrostatic_bulk_modulus_GPa": null}, "structure": {"cell": {"a": 12.284, "b": 8.785, "c": 10.228, "beta": 120.21}, "sites": [["Ca", "4e", 0, 0.5432, 0.25], ["Cr", "4c", 0.25, 0.25, 0], ["P", "8f", 0.0037, 0.2233, 0.4735], ["P", "8f", 0.1897, 0.0074, 0.7057], ["O", "8f", 0.0391, 0.3594, 0.4198], ["O", "8f", 0.0592, 0.2462, 0.9333], ["O", "8f", 0.082, 0.116, 0.1684], ["O", "8f", 0.1266, 0.1218, 0.5654], ["O", "8f", 0.2053, 0.4315, 0.8027], ["O", "8f", 0.2171, 0.0849, 0.8473]], "relaxed_in": "r²SCAN+U (U = 1 eV on Cr)", "starting_structure": "a calculated one from the Materials Project"}, "ground_state": {"method": "r²SCAN+U", "program": "dft", "energy_above_hull_meV_per_atom": 35, "band_gap_eV": 2.07, "magnetic_order": "ferromagnetic", "kind_of_order_is_decided_in_this_method": false}, "notes_on_the_results": {"notes": ["Under pressure the cell's shape doesn't follow smoothly, so the numbers that follow may be far off, and don't count as results. With 2% less and more volume (steps of 0.02 in ln V), and the shape and atoms relaxed, in the same magnetic order, the pressure changes by +0.74 and −0.93 GPa, which is a bulk modulus of 41.7 GPa. Each 1% of volume changes a by 0.63%, b by 0.09% and c by 0.25%, and the angles too. The r²SCAN+U gap changes by −31 meV when squeezed and by +20 meV when stretched. Those make no single slope. The squeezed side alone gives a dE/d ln V of 1.53 eV and the stretched side 0.99, and neither counts as a result. The least direct gap changes by −30 meV when squeezed and by +21 meV when stretched. Those make no single slope. The squeezed side alone gives a dE/d ln V of 1.48 eV and the stretched side 1.03, and neither counts as a result. The integral of the spin density's size, which is 0.23 μB per atom, changes by −0.01% when squeezed and by +0.03% when stretched, so d ln m/d ln V is 0.01. The net moment doesn't change.", "The remaining notes are on the crystal's structure and ground state.", "The magnetic order is undecided, since the lowest states are too close to rank with confidence."]}, "run_times": {"this_property": ["r²SCAN+U relaxation in a fixed cell, 9 runs (36 atoms, 84 k-points, spin-polarised): from 85 s (8 steps) to 3.6 min (10 steps) on 16 vCPUs, summing to 23 min.", "r²SCAN+U single point with band energies, 3 runs (36 atoms, 84 k-points, bands at 53 k-points, spin-polarised): 39 to 88 s each on 16 vCPUs, summing to 3.2 min.", "Together these used 6.9 vCPU-hours."]}}